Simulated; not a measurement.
{"formula": "CsTlV2O6", "space_group": "C2/c", "property": "electric field gradients and quadrupole couplings", "method": {"name": "r²SCAN", "program": "dft", "known_error": "In our tests on 74 crystals, 83 quadrupole couplings of various elements lay typically 10% from the measured ones, and within 25% four times in five, though small ones can be far off."}, "notes": ["The gradients are for atoms at rest. Vzz is the tensor's principal value of largest size. A coupling is the size of eQVzz/h, for the isotope's tabulated quadrupole moment Q (Stone, IAEA, INDC(NDS)-0833, 2021). A site's number counts its element's sites in the structure's order.", "Spin–orbit coupling is left out, which can move the gradients at and beside Tl. In our tests it moved some heavy elements' by next to nothing, and Bi's in Bi₂Se₃ by over half.", "We haven't compared a gradient at Tl with measurement, so the known error doesn't cover it.", "The remaining notes are on the crystal's structure and ground state.", "In a chromate or an alkali metal's vanadate, the gap in r²SCAN can be too wide, as four were by 15 to 23% in our tests."], "structure": {"cell": {"a": 11.178, "b": 11.945, "c": 5.754, "beta": 94.73}, "sites": [["Cs", "4e", 0, 0.1883, 0.25], ["Tl", "4e", 0, 0.6023, 0.25], ["V", "8f", 0.217, 0.0769, 0.7759], ["O", "8f", 0.1351, 0.4133, 0.2006], ["O", "8f", 0.1557, 0.2009, 0.7524], ["O", "8f", 0.1659, 0.0055, 0.0249]], "relaxed_in": "r²SCAN", "starting_structure": "a calculated one from the Alexandria database"}, "values": {"sites": {"Cs": {"Vzz_1e21_V_per_m2": -3.68, "asymmetry": 0.18, "isotope": "133Cs", "quadrupole_coupling_size_MHz": 0.305, "highest_NQR_line_MHz": 0.065}, "Tl": {"Vzz_1e21_V_per_m2": 9.69, "asymmetry": 0.66}, "V": {"Vzz_1e21_V_per_m2": -4.05, "asymmetry": 0.69, "Vzz_axis": "at 31° to its shortest bond (to O)", "isotope": "51V", "quadrupole_coupling_size_MHz": 5.09, "highest_NQR_line_MHz": 1.04}, "O1": {"Vzz_1e21_V_per_m2": -3.45, "asymmetry": 0.48, "isotope": "17O", "quadrupole_coupling_size_MHz": 2.14, "highest_NQR_line_MHz": 0.616}, "O2": {"Vzz_1e21_V_per_m2": -3.0, "asymmetry": 0.31, "isotope": "17O", "quadrupole_coupling_size_MHz": 1.86, "highest_NQR_line_MHz": 0.546}, "O3": {"Vzz_1e21_V_per_m2": 3.53, "asymmetry": 0.25, "isotope": "17O", "quadrupole_coupling_size_MHz": 2.18, "highest_NQR_line_MHz": 0.647}}}, "ground_state": {"method": "r²SCAN", "program": "dft", "energy_above_hull_meV_per_atom": 6, "magnetic_order": "none"}, "notes_on_the_results": {"notes": ["By Löwdin's projections, V's d orbitals hold 3.29 electrons, and dxy + dx²−y² − (dxz + dyz)/2 − dz² is −0.22, with z along the axis of Vzz. These counts move charge from anions to cations, so they compare only between sites with like neighbours, and to about 0.03 electron. A positive imbalance makes Vzz more positive, but uneven p orbitals, which aren't counted, often outweigh it."]}, "run_times": {"this_property": ["r²SCAN single point with electric field gradients (20 atoms, 120 k-points): 15 s on 16 vCPUs (AMD EPYC).", "r²SCAN single point (20 atoms, 120 k-points): 24 s on 16 vCPUs (AMD EPYC).", "Together these used 10 vCPU-minutes."]}}